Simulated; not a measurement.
{"formula": "CaRhO3", "space_group": "Cmcm", "property": "shifts of the vibrations at Γ with pressure", "method": {"name": "harmonic modes at Γ, from force constants by displacements in r²SCAN, in cells with 2% less and more volume, with the shape and atoms relaxed, in the same magnetic order", "program": "The DFT code, with our own scripts for the modes and their slopes", "known_error": "In our only test on a metal, Sb, the slope was nearly twice the measured one, while in 14 insulators without moments, half of 62 measured slopes, all under 10 cm⁻¹ per GPa, were met within 0.4."}, "notes": ["A Grüneisen parameter is −d ln ν/d ln V, and a slope is that times the frequency over the bulk modulus, both at zero pressure and 0 K.", "In our tests, two codes' Grüneisen parameters differed by up to 0.15 for lines above 170 cm⁻¹, and mostly by up to 0.4 for those from 90 to 150, and none under 90 was compared. For a line near 90 cm⁻¹ that pressure softens fast, they were −5.9 and −4.4.", "In our tests on 20 non-magnetic metals in r²SCAN, 1.5 times the k-points along each axis changed the highest line's Grüneisen parameter by 3% or less in 18, and by 10 and 14% in the other two.", "The k-points can move a metal's low modes far: in our tests a denser mesh raised one by half in one metal, and made a large imaginary one real in another.", "The remaining notes are on the crystal's structure and ground state.", "Without a U, r²SCAN can turn an insulating oxide or halide with moments into a metal.", "r²SCAN can give a metal moments that are too large, or that the real one lacks, and can choose the wrong order."], "caution": "Some of these results are doubtful; see the notes after them.", "values": {"highest_mode_slope_cm-1_per_GPa": 6.5, "highest_mode_gruneisen_parameter": 1.85, "least_gruneisen_parameter_of_modes_from_50_cm-1": 0.79, "modes": [{"frequency_cm-1": 118, "symmetry": "Au", "allowed_in": "neither Raman nor infrared", "gruneisen_parameter": 1.0, "slope_cm-1_per_GPa": 0.7, "kinetic_energy_and_motion": "Rh 83%, O 17%"}, {"frequency_cm-1": 154, "symmetry": "B1u", "allowed_in": "infrared", "gruneisen_parameter": 1.0, "slope_cm-1_per_GPa": 0.9, "kinetic_energy_and_motion": "Rh 68%, O 24%"}, {"frequency_cm-1": 166, "symmetry": "B1g", "allowed_in": "Raman", "gruneisen_parameter": 2.1, "slope_cm-1_per_GPa": 2.1, "kinetic_energy_and_motion": "Ca 87%"}, {"frequency_cm-1": 180, "symmetry": "B3u", "allowed_in": "infrared", "gruneisen_parameter": 2.0, "slope_cm-1_per_GPa": 2.1, "kinetic_energy_and_motion": "Ca 65%, Rh 28%"}, {"frequency_cm-1": 197, "symmetry": "B1u", "allowed_in": "infrared", "gruneisen_parameter": 2.83, "slope_cm-1_per_GPa": 3.2, "kinetic_energy_and_motion": "Ca 69%, Rh 26%"}, {"frequency_cm-1": 219, "symmetry": "Ag", "allowed_in": "Raman", "gruneisen_parameter": 2.21, "slope_cm-1_per_GPa": 2.8, "kinetic_energy_and_motion": "Ca 92%"}, {"frequency_cm-1": 223, "symmetry": "B3g", "allowed_in": "Raman", "gruneisen_parameter": 2.46, "slope_cm-1_per_GPa": 3.2, "kinetic_energy_and_motion": "Ca 94%"}, {"frequency_cm-1": 235, "symmetry": "B2u", "allowed_in": "infrared", "gruneisen_parameter": 1.76, "slope_cm-1_per_GPa": 2.4, "kinetic_energy_and_motion": "Rh 78%, O 18%"}, {"frequency_cm-1": 262, "symmetry": "B2u", "allowed_in": "infrared", "gruneisen_parameter": 2.34, "slope_cm-1_per_GPa": 3.6, "kinetic_energy_and_motion": "Ca 71%, O 18%"}, {"frequency_cm-1": 307, "symmetry": "B3g", "allowed_in": "Raman", "gruneisen_parameter": 1.3, "slope_cm-1_per_GPa": 2.3, "kinetic_energy_and_motion": "O 94%"}, {"frequency_cm-1": 316, "symmetry": "Ag", "allowed_in": "Raman", "gruneisen_parameter": 1.3, "slope_cm-1_per_GPa": 2.4, "kinetic_energy_and_motion": "O 96%"}, {"frequency_cm-1": 337, "symmetry": "B1g", "allowed_in": "Raman", "gruneisen_parameter": 1.22, "slope_cm-1_per_GPa": 2.4, "kinetic_energy_and_motion": "O 88%"}, {"frequency_cm-1": 357, "symmetry": "B3u", "allowed_in": "infrared", "gruneisen_parameter": 0.86, "slope_cm-1_per_GPa": 1.8, "kinetic_energy_and_motion": "O 84%"}, {"frequency_cm-1": 362, "symmetry": "B1u", "allowed_in": "infrared", "gruneisen_parameter": 0.92, "slope_cm-1_per_GPa": 1.9, "kinetic_energy_and_motion": "O 78%, Rh 19%"}, {"frequency_cm-1": 415, "symmetry": "B2u", "allowed_in": "infrared", "gruneisen_parameter": 0.79, "slope_cm-1_per_GPa": 1.9, "kinetic_energy_and_motion": "O 72%, Rh 25%"}, {"frequency_cm-1": 446, "symmetry": "B2g", "allowed_in": "Raman", "gruneisen_parameter": 2.3, "slope_cm-1_per_GPa": 6.0, "kinetic_energy_and_motion": "O 100%; stretches Rh–O"}, {"frequency_cm-1": 466, "symmetry": "Ag", "allowed_in": "Raman", "gruneisen_parameter": 1.22, "slope_cm-1_per_GPa": 3.3, "kinetic_energy_and_motion": "O 97%"}, {"frequency_cm-1": 474, "symmetry": "B1g", "allowed_in": "Raman", "gruneisen_parameter": 2.06, "slope_cm-1_per_GPa": 5.7, "kinetic_energy_and_motion": "O 99%; stretches Rh–O"}, {"frequency_cm-1": 481, "symmetry": "Au", "allowed_in": "neither Raman nor infrared", "gruneisen_parameter": 1.89, "slope_cm-1_per_GPa": 5.3, "kinetic_energy_and_motion": "O 83%, Rh 17%; stretches Rh–O"}, {"frequency_cm-1": 483, "symmetry": "B1u", "allowed_in": "infrared", "gruneisen_parameter": 1.22, "slope_cm-1_per_GPa": 3.4, "kinetic_energy_and_motion": "O 76%, Rh 24%; stretches Rh–O"}, {"frequency_cm-1": 494, "symmetry": "B3u", "allowed_in": "infrared", "gruneisen_parameter": 1.79, "slope_cm-1_per_GPa": 5.1, "kinetic_energy_and_motion": "O 84%; stretches Rh–O"}, {"frequency_cm-1": 499, "symmetry": "B2u", "allowed_in": "infrared", "gruneisen_parameter": 1.0, "slope_cm-1_per_GPa": 2.9, "kinetic_energy_and_motion": "O 80%, Rh 20%"}, {"frequency_cm-1": 505, "symmetry": "B3g", "allowed_in": "Raman", "gruneisen_parameter": 1.47, "slope_cm-1_per_GPa": 4.3, "kinetic_energy_and_motion": "O 100%; stretches Rh–O"}, {"frequency_cm-1": 549, "symmetry": "B2u", "allowed_in": "infrared", "gruneisen_parameter": 1.15, "slope_cm-1_per_GPa": 3.6, "kinetic_energy_and_motion": "O 87%; stretches Rh–O"}, {"frequency_cm-1": 569, "symmetry": "Ag", "allowed_in": "Raman", "gruneisen_parameter": 1.02, "slope_cm-1_per_GPa": 3.4, "kinetic_energy_and_motion": "O 100%; stretches Rh–O"}, {"frequency_cm-1": 597, "symmetry": "B3g", "allowed_in": "Raman", "gruneisen_parameter": 1.75, "slope_cm-1_per_GPa": 6.1, "kinetic_energy_and_motion": "O 100%; stretches Rh–O"}, {"frequency_cm-1": 607, "symmetry": "B1u", "allowed_in": "infrared", "gruneisen_parameter": 1.85, "slope_cm-1_per_GPa": 6.5, "kinetic_energy_and_motion": "O 92%; stretches Rh–O"}], "bulk_modulus_GPa": 172, "percent_change_of_axes_for_1_percent_of_volume": {"a": 0.27, "b": 0.49, "c": 0.25}}, "structure": {"cell": {"a": 3.107, "b": 9.788, "c": 7.288}, "sites": [["Ca", "4c", 0, 0.2504, 0.25], ["Rh", "4a", 0, 0, 0], ["O", "4c", 0, 0.9244, 0.25], ["O", "8f", 0, 0.3732, 0.5522]], "relaxed_in": "r²SCAN", "starting_structure": "a calculated one from the Materials Project"}, "ground_state": {"method": "r²SCAN", "program": "dft", "energy_above_hull_meV_per_atom": 0, "magnetic_order": "ferromagnetic", "kind_of_order_is_decided_in_this_method": false}, "notes_on_the_results": {"notes": ["If it's really a metal, free electrons largely hide the infrared lines.", "A separate calculation of its harmonic spectrum, by frozen waves, found no imaginary mode at its own wavevectors.", "The remaining notes are on the crystal's structure and ground state.", "The magnetic order is undecided, since the lowest states are too close to rank with confidence.", "The ground state leaves out spin–orbit coupling, which is strong on Rh, and can change or remove the moments, and with them the order and any gap."]}, "run_times": {"this_property": ["r²SCAN relaxation in a fixed cell, 6 runs (10 atoms, 864 k-points, spin-polarised): from 13 s (1 step) to 35 s (4 steps) on 16 vCPUs (AMD EPYC), summing to 2.0 min.", "r²SCAN finite-difference Γ-point phonons with their ground state, 3 runs (10 atoms, 864 k-points, spin-polarised): 9.9 to 11 min each on 16 vCPUs (AMD EPYC), summing to 31 min.", "Together these used 8.9 vCPU-hours."]}}